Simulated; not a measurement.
{"film": "amorphous In–Ga–Zn oxide (In:Ga:Zn = 5:1:3)", "atoms_in_a_cell": {"In": 40, "Ga": 8, "Zn": 24, "O": 96}, "method": "Plane-wave PAW calculations in our DFT code, on periodic amorphous cells of about 72 metal atoms, which a learned potential quenched and r²SCAN relaxed. The other methods are single points there, and the nuclei are at rest. DD-PBE0 has 1/ε∞ of exact exchange, and HISS is a double range-separated hybrid. DD-RSH-CAM has Thomas and Fermi's range here, counting the d shells, which isn't fitted to ε(q) as the published method's is. In the gaps that share is 0.255 and that range 1.28 Å⁻¹, while for ε∞ DD-PBE0's share is 1.11 over r²SCAN's ε∞ of the cell. The structures are from the one k-point (¼, ¼, ¼), and the levels and masses from a 2×2×2 mesh that includes Γ. Permittivities are by perturbation theory, with the field on a shifted 2×2×2 mesh. The middle of the smooth cutoff is at 540 eV, or 510 in the hybrids and 570 in TASK, and the ageing's trials were at 330.", "film's_making": "The film is modelled by 6 cubic, periodic and stoichiometric cells of 168 atoms, with no surface and no hydrogen of their own. A learned potential cooled each from a melt, at 10 K/ps from 1,900 to 700 K, at no pressure. 2 more of this film's cells were dropped for beginning to crystallise. r²SCAN relaxed the cells to zero pressure, though a cube keeps a shear stress of about 1 GPa, and aged them: it put a vacancy (neutral, and +2) or a proton at each O, or a hydride beside each metal atom, relaxed, undid that and relaxed again, and kept any form that was over 0.04 eV lower with no O–O or metal–metal bond. A wider search can still find lower ones. A sputtered or ALD film isn't made so, and its structure may differ.", "definitions": "The gap is from the highest filled level to the lowest empty one. The former is a localised tail state, so it isn't a Tauc gap. An edge's zero is the electrostatic potential within 0.5 Å of the O nuclei, less the free atom's, as a mean. It depends on the PAW datasets, so only changes between films in one method mean anything. Those aren't band offsets, since the zero moves with O's neighbours, as a core level does. The mass is the mean of three at the conduction band's minimum, with no carriers. The ions' part is harmonic and at fixed strain, and one soft mode can raise it greatly, so a film's is its cells' median. A metal atom is bonded to each O within 2.65 Å for In, 2.4 for Ga and 2.5 for Zn. The number of atoms that a state is spread over is the inverse of the sum of their shares' squares. Bragg strength is the mean of the three largest |⟨exp(ik·r)⟩|², and crystal-like atoms are counted by Steinhardt's q₆, each for the more ordered of the cations and the anions. A cell that passed 0.35 or 25% was dropped.", "known_errors": "In one cell of InGaZnO₄, Γ alone gave gaps within 0.05 eV (1.1%) of this mesh's in r²SCAN, TASK, HSE06, PBE0, DD-RSH-CAM and G₀W₀, and finer meshes raised r²SCAN's ε∞ by 0.4%. G₀W₀'s gap there, at Γ, was 21% wider from HSE06 than from r²SCAN. Before any ageing, eight cells of InGaZnO₄ that were three times as large had mean gaps at Γ 11 ± 4% narrower in r²SCAN and 7 ± 2% in HSE06 than eight of this size (with standard errors). So the gap isn't converged in size, probably since a larger cell holds a deeper tail state. In r²SCAN those cells were 1.3 ± 0.8% denser, and their mean bonds 0.1 to 0.2% longer. For ten cells drawn at random across the films, r²SCAN in VASP (at 600 eV, with its own PAW datasets) gave gaps at Γ 1.2 to 2.7% narrower than our DFT code's, and pressures of 0.8 to 1.1 GPa, which our DFT code's stiffnesses turn into 0.8 to 1.2% more volume. With harder datasets, at 750 eV and Γ alone, one of them had −0.6 GPa.", "lab_check": "Against measured films, r²SCAN's densities of InGaZnO₄, In₂O₃ and Ga₂O₃ were 2.3% off and the peaks of six bond lengths 0.9% (root mean squares), within our bars of 5 and 2%. Ten measured gaps, of eight compositions from In:Ga:Zn 1:0:1 to Ga₂O₃, were compared with the nearest of ours. On average HSE06's were 21% too narrow, which misses our bar of 15%, r²SCAN's 56%, TASK's 25% and those of G₀W₀ on r²SCAN 6%, while HISS's were 8% too wide, DD-PBE0's 9% and DD-RSH-CAM's 34%. A measured gap is an extrapolated onset, which leaves out the tail states that set these. HSE06's changes with composition were off by 18% of the measured changes (0.14 eV), within our bar of 50%. With no bar set, for InGaZnO₄ and Ga₂O₃ the root of DD-PBE0's ε∞ was 3 to 5% under the refractive index at 620 to 980 nm, and that ε∞ with the ions' part was 1 and 10% over the static permittivity. The masses and edges weren't checked.", "cell": 1, "structure_in_r²SCAN": {"cube's_side_Å": 12.8931, "positions_Å": ["In 1.047 10.228 9.143", "In 0.028 7.051 8.494", "In 8.000 11.869 5.708", "In 9.687 5.431 10.611", "In 1.510 4.440 10.155", "In 6.464 1.305 7.788", "In 10.831 9.743 1.726", "In 11.649 11.896 4.339", "In 5.023 5.889 6.496", "In 11.582 9.020 11.409", "In 6.240 1.618 0.867", "In 2.888 12.450 4.248", "In 7.083 3.271 4.879", "In 3.628 2.355 5.710", "In 1.480 4.749 0.675", "In 12.171 9.250 6.490", "In 7.505 11.686 2.156", "In 1.457 9.802 3.726", "In 11.217 4.335 2.274", "In 7.976 4.243 1.899", "In 11.930 2.817 11.911", "In 2.907 7.021 4.243", "In 10.258 1.197 6.708", "In 12.155 6.828 4.504", "In 11.137 12.300 11.453", "In 9.955 7.045 7.748", "In 5.976 9.580 11.932", "In 10.649 10.945 8.611", "In 9.076 1.381 9.755", "In 7.468 11.268 8.928", "In 5.185 9.581 4.458", "In 4.247 11.838 7.148", "In 7.983 4.279 8.082", "In 9.265 1.151 3.357", "In 4.369 4.364 2.192", "In 3.804 7.888 1.180", "In 6.904 3.670 11.132", "In 0.969 12.538 6.874", "In 6.199 6.517 3.543", "In 3.832 2.782 11.725", "Ga 2.540 10.052 12.178", "Ga 4.432 9.681 9.471", "Ga 12.562 1.446 9.372", "Ga 1.556 7.256 11.291", "Ga 9.365 7.198 2.367", "Ga 12.583 1.636 2.375", "Ga 4.614 3.999 8.658", "Ga 7.295 8.651 6.492", "Zn 5.668 0.870 3.718", "Zn 1.008 11.741 1.591", "Zn 1.645 0.121 11.689", "Zn 2.843 1.822 2.013", "Zn 9.316 9.322 4.373", "Zn 10.387 3.981 5.449", "Zn 1.991 5.017 6.569", "Zn 7.239 7.823 9.598", "Zn 7.151 8.885 1.670", "Zn 11.627 6.220 12.733", "Zn 8.767 10.523 11.942", "Zn 0.575 7.679 1.437", "Zn 4.508 11.198 1.701", "Zn 11.881 4.253 8.192", "Zn 5.307 0.219 10.446", "Zn 8.461 5.952 5.428", "Zn 2.831 1.150 9.107", "Zn 2.878 8.623 6.842", "Zn 9.255 1.925 0.377", "Zn 1.206 4.089 3.853", "Zn 0.030 2.351 5.624", "Zn 8.621 7.512 12.254", "Zn 4.540 6.384 10.298", "Zn 6.072 6.036 12.716", "O 3.258 3.246 9.648", "O 12.397 2.913 1.018", "O 2.725 11.176 2.560", "O 11.488 3.029 6.799", "O 6.253 3.187 8.938", "O 5.751 1.800 11.609", "O 12.232 0.573 5.873", "O 12.168 10.790 10.327", "O 4.150 10.036 0.162", "O 7.384 0.024 3.978", "O 5.756 1.922 5.814", "O 10.708 8.072 3.273", "O 10.624 10.665 12.654", "O 9.081 11.807 7.583", "O 1.131 8.675 7.702", "O 12.514 11.059 7.634", "O 8.356 6.321 9.020", "O 7.248 0.394 9.670", "O 4.307 9.712 7.674", "O 2.873 0.469 6.197", "O 4.486 5.298 4.162", "O 2.293 3.699 2.350", "O 11.811 7.061 6.617", "O 10.776 10.258 5.333", "O 0.344 8.236 10.289", "O 1.090 1.260 8.326", "O 4.650 7.853 3.116", "O 7.641 3.088 0.137", "O 12.724 5.776 1.607", "O 1.362 11.372 12.603", "O 2.095 8.299 12.696", "O 7.825 7.782 3.234", "O 3.251 0.755 11.049", "O 1.024 11.588 4.880", "O 3.754 1.430 3.744", "O 5.109 4.762 11.466", "O 5.606 11.005 10.220", "O 1.171 5.839 4.579", "O 9.778 12.849 5.088", "O 5.993 10.198 2.603", "O 9.290 10.681 2.841", "O 5.490 12.840 1.836", "O 8.250 0.632 1.419", "O 8.851 7.739 6.044", "O 3.098 6.684 6.390", "O 5.209 5.750 8.610", "O 2.029 8.086 2.519", "O 9.660 2.882 2.083", "O 4.282 2.615 0.925", "O 0.557 5.800 11.848", "O 7.370 9.961 5.194", "O 10.936 0.757 8.855", "O 10.191 1.355 11.685", "O 12.590 10.687 2.578", "O 9.018 8.445 0.983", "O 9.594 5.610 1.550", "O 8.744 3.537 10.032", "O 12.486 2.950 3.692", "O 11.206 5.823 9.091", "O 5.929 7.667 5.647", "O 6.171 5.365 1.656", "O 9.511 5.062 6.848", "O 2.323 11.630 8.225", "O 6.410 2.746 2.889", "O 10.428 7.281 11.466", "O 12.023 8.367 0.487", "O 7.870 8.943 11.102", "O 3.323 5.835 0.973", "O 1.260 0.737 2.006", "O 5.830 7.895 0.384", "O 7.279 10.739 0.233", "O 0.864 5.115 8.196", "O 4.585 0.611 8.557", "O 3.125 9.093 4.957", "O 12.515 3.231 9.899", "O 6.836 4.805 6.363", "O 6.445 12.124 7.178", "O 9.082 2.588 4.963", "O 2.632 6.293 10.202", "O 7.755 5.066 3.893", "O 7.787 5.788 11.748", "O 3.907 4.015 6.945", "O 2.788 9.850 10.370", "O 5.270 8.215 10.304", "O 9.397 11.545 10.323", "O 12.778 0.786 11.191", "O 8.532 2.029 7.710", "O 1.715 3.260 5.596", "O 7.341 9.228 8.219", "O 0.312 8.555 4.827", "O 11.261 0.438 2.774", "O 10.801 4.510 12.127", "O 10.871 5.271 4.138", "O 4.599 11.525 5.047", "O 1.800 3.365 12.008", "O 10.914 8.859 8.393"], "greatest_shear_stress_from_being_held_cubic_GPa": 1.6}, "network_in_r²SCAN": {"percent_of_atoms_by_their_number_of_bonds": {"In": {"5": 32, "6": 68}, "Ga": {"4": 100}, "Zn": {"3": 4, "4": 71, "5": 21, "6": 4}, "O": {"3": 24, "4": 76}}, "bonds'_quartiles_Å": {"In–O": [2.135, 2.173, 2.222], "Ga–O": [1.833, 1.85, 1.866], "Zn–O": [1.948, 1.985, 2.057]}, "percent_of_linked_polyhedra_that_share": {"a corner": 72, "an edge": 28, "a face": 0}, "radius_of_a_cell's_widest_void_to_the_nuclei_Å": 2.4, "Bragg_strength": 0.23, "percent_of_crystal-like_atoms": 8, "mean_Bader_charges_e": {"In": 1.94, "Ga": 1.91, "Zn": 1.3, "O": -1.29}}, "edge_states_in_HSE06": {"highest_filled": {"atoms_that_it_is_spread_over": 6, "percent_on": {"In": 3, "Ga": 0, "Zn": 5, "O": 92}}, "lowest_empty": {"atoms_that_it_is_spread_over": 147, "percent_on": {"In": 32, "Ga": 4, "Zn": 14, "O": 50}}}, "warnings_on_these_values": ["permittivities: soft_polar_mode"], "values": {"gap, in eV": {"r²SCAN": 1.08, "TASK": 1.99, "HSE06": 2.11, "HISS": 3.04, "DD-PBE0": 2.84, "DD-RSH-CAM": 3.59, "G₀W₀ on r²SCAN": 2.33}, "valence edge against a reference at the O atoms, in eV": {"r²SCAN": -10.22, "TASK": -10.73, "HSE06": -10.99, "HISS": -12.04, "DD-PBE0": -11.44, "DD-RSH-CAM": -12.21}, "conduction edge against a reference at the O atoms, in eV": {"r²SCAN": -9.14, "TASK": -8.74, "HSE06": -8.88, "HISS": -8.99, "DD-PBE0": -8.59, "DD-RSH-CAM": -8.62}, "electron's effective mass, in m₀": {"r²SCAN": 0.203, "TASK": 0.257, "HSE06": 0.231}, "optical permittivity ε∞": {"r²SCAN": 4.38, "DD-PBE0": 3.95}, "ions' part of the static permittivity": {"r²SCAN": 10.7}, "density, in g/cm³": {"r²SCAN": 6.4}, "mean In–O bond, in Å": {"r²SCAN": 2.189}, "mean Ga–O bond, in Å": {"r²SCAN": 1.851}, "mean Zn–O bond, in Å": {"r²SCAN": 2.021}, "mean number of bonds of In": {"r²SCAN": 5.67}, "mean number of bonds of Ga": {"r²SCAN": 4.0}, "mean number of bonds of Zn": {"r²SCAN": 4.25}, "mean number of bonds of O": {"r²SCAN": 3.76}}, "ageing_in_r²SCAN": {"trials": 360, "of_which_lowered_the_cell": 0, "lower_forms_taken": 0, "each_cell's_fall_in_energy_eV": [0.0], "like_trials_afterwards_at_random_sites": 24, "falls_of_over_0.04_eV_in_those": []}, "note_on_the_runs": "A run of the ageing, or of its test, holds dozens to hundreds of relaxations, of which only the longest gives the steps and atoms below. A figure in a warning there is one run's.", "run_times": ["anneals by molecular dynamics, and relaxations with a learned potential, and not DFT, 7 runs (168 atoms): 139 to 1,126 s each on one shared H100.", "r²SCAN relaxation of the atoms and the volume, in our DFT code (168 atoms): 11 s on one H200.", "r²SCAN relaxations that age the cell, in our DFT code, 2 runs (167 to 169 atoms): 145 to 1,216 s each on one H200.", "permittivities by perturbation theory, in r²SCAN and then DD-PBE0, in our DFT code (168 atoms): 180 s on one H200.", "single points in r²SCAN, TASK, HSE06, HISS, DD-PBE0, DD-RSH-CAM, with the search for lower states, in our DFT code (168 atoms): 212 s on one H200.", "G₀W₀ on r²SCAN, in our DFT code (168 atoms): 43 s on one H200.", "effective masses by perturbation theory, in r²SCAN, TASK and HSE06, in our DFT code (168 atoms): 26 s on one H200.", "r²SCAN relaxations that test the cell's ageing, in our DFT code (167 atoms): 83 s on one H200."]}